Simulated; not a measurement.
{"formula": "MnPtTeO6", "space_group": "P-31c", "property": "band gap", "method": {"name": "HSE06, without phonons or spin–orbit coupling, but for the values that name the coupling", "program": "dft", "known_error": "In our tests on 44 magnetic insulators of 3d metals, HSE06 missed the measured gap, mostly an edge of absorption, by 0.7 eV on average, and was usually too wide."}, "notes": ["Excitations within a partly filled d shell can absorb light far below this gap.", "That is with the moments along c, and is only an estimate, since a magnet's band edges may be other states in the two methods.", "The remaining notes are on the crystal's structure and ground state.", "r²SCAN+U can choose the wrong magnetic order, or give one to a crystal that really has none."], "values": {"band_gap_eV": 3.48, "gap_type": "indirect", "valence_top_at": "L", "conduction_bottom_at": "Γ", "least_direct_gap_eV": 3.52, "least_direct_gap_at": "Γ", "band_gap_with_spin_orbit_eV": 3.46, "sizes_of_the_largest_moments_within_atomic_spheres_μB": {"Mn": 4.32}}, "structure": {"cell": {"a": 5.168, "c": 9.218}, "sites": [["Mn", "2b", 0, 0, 0], ["Pt", "2c", "1/3", "2/3", 0.25], ["Te", "2d", "2/3", "1/3", 0.25], ["O", "12i", 0.0093, 0.3585, 0.6353]], "relaxed_in": "r²SCAN+U (U = 1.7 eV on Mn)", "starting_structure": "a calculated one from the Alexandria database"}, "ground_state": {"method": "r²SCAN+U", "program": "dft", "energy_above_hull_meV_per_atom": 0, "band_gap_eV": 2.43, "band_gap_with_spin_orbit_eV": 2.41, "magnetic_order": "antiferromagnetic"}, "notes_on_the_results": {"notes": ["The gap with spin–orbit coupling is HSE06's, less the 0.02 eV that the coupling takes from the gap in r²SCAN+U on this structure."]}, "run_times": {"this_property": ["HSE06 single point with band energies (18 atoms, 48 k-points, bands at 4 k-points, spin-polarised): 57 s on 16 vCPUs (AMD EPYC)."]}}